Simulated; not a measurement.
{"step": "Si2H6* + Cl* → SiH3SiH2* + HCl*", "face": "IrSi(011)", "about": "Part of a network of reactions for the thermal atomic layer deposition of IrSi on itself. The slab was cut from the crystal at rev-vdW-DF2's lattice (a = 5.556, b = 3.295, c = 6.265 Å), and is 7.4 Å thick, with its lowest 50% of atoms held and Si outermost. In rev-vdW-DF2 it had the lowest surface energy, by only 1 to 3%, of 38 endings of 9 low-index faces that aren't polar, each in its smallest cell, at chemical potentials midway between those of the film's equilibria with its two neighbouring solids. In rev-vdW-DF2's tests of this slab with Cl, CO and an adatom, a finer k-mesh than the energies' moved an energy of adsorption by up to 0.03 eV (1.6%), and more held layers by 0.07 eV (4.1%), where the percentages are of those energies' mean size.", "method": "Plane-wave PAW DFT in our DFT code. rev-vdW-DF2 made the structures and vibrations, from starts that learned potentials proposed, and r²SCAN+rVV10, optB88-vdW and RPBE are single points on those structures. optB88-vdW is close kin to rev-vdW-DF2, so their agreement shows little, and RPBE has no dispersion, so it binds large fragments too weakly. A star marks what is adsorbed. Each fragment is alone in its cell on a clean face, where a film that grows is crowded and rough. Energies are electronic, with no zero-point energy unless they say so. The slab is Ir48Si48, with its lowest 48 atoms held, in a cell of 1.57 nm² by 25 Å, with a dipole correction. Its k-mesh is 2×2 shifted for structures and 2×2 shifted for energies, which are extrapolated from a Gaussian smearing of 0.2 eV. Each energy had a search for lower electronic states. rev-vdW-DF2's also tested for a magnet, and the other methods have spin only where it found one. Wavenumbers are with the slab held still, so by the reduced mass the stretch of a bond to one of its atoms is too low, by up to about half where that atom is much the lighter. Reactants and products are each at their lowest found, and apart, from runs that aren't among those timed here. For a metal complex that any cycle doses, a whole silane, H2, O2, O3 and N2O, that is only among the forms in which it lands from the gas. Atoms count as bonded within 1.22 times the sum of their covalent radii plus 0.1 Å, and hollows of different stacking aren't told apart.", "search": "The learned potential PET-MAD began 18 scans and 40 guesses with the bonds half made, and refined the lowest, which it also tried at 24 other places. Another learned potential climbed from 32 copies of the lowest tops. DFT tried 4 of the lowest paths, and a lower one may exist. Moves between sites and conformers are taken to be faster than the step. One calculator jumped between all these structures, which is the likely cause of any warning on its trajectory's energy.", "known_errors": ["Against 15 barriers of small molecules on Ru, Rh, Ir and NiAl, derived from measurements (three are those of functionals that match molecular beams, one of them RPBE), the mean absolute error was 0.41 eV (46% of the mean size) in rev-vdW-DF2, 0.50 (55%) in r²SCAN+rVV10, 0.35 (39%) in optB88-vdW and 0.16 (18%) in RPBE. On average rev-vdW-DF2 put the 7 from the gas 0.56 eV (77%) too low, the 5 splittings on the surface 0.29 eV (31%) too low and the 3 recombinations 0.28 eV (22%) too high. In rev-vdW-DF2, 29 differences between them of over 0.2 eV (0.87 on average) were 58% off, and 86% had the right sign. So rev-vdW-DF2 missed our pass mark (0.2 eV and 25%, with differences under 50% off and 85% right in sign). RPBE met it. Trends between faces are barely tested. No measured case had a halogen, a precursor or a large ligand, or was on Mo or a silicide.", "A random 162 steps were searched again on PET-MAD alone, about three times as hard and from another seed. In rev-vdW-DF2 its top was over 0.1 eV lower (about 14% of a typical barrier) in 24, and that much higher in 11. Only 10 of the lower ones were converged saddles that lead to the products, and those were at most 0.5 eV lower.", "As a test of the program alone, VASP made r²SCAN+rVV10 single points on the same structures for 1099 steps of smaller fragments without spin. Its barriers differed from our DFT code's by a mean 0.004 eV (0.6% of their mean size), and by at most 0.03."], "outcome": "The top is a saddle that was converged on DFT's forces, with a negative curvature along its mode. DFT relaxations from its two sides gave the structures before and after it. Those could stop at 0.05 eV/Å, so either may be a shelf and no true minimum.", "top_above_the_reactants_eV": {"rev-vdW-DF2": 1.23, "r²SCAN+rVV10": 1.25, "optB88-vdW": 1.34, "RPBE": 1.25, "range": "0.11 eV, 9% of their mean size (0.11 eV without RPBE)"}, "rates": {"about": "By transition-state theory, at kT/h over the highest in free energy of the top and the two sides, with no tunnelling, diffusion or count of equivalent paths. Where two fragments meet, a constant is per site, and is to be multiplied by both coverages. The adsorbate's atoms vibrate harmonically on a rigid slab, with imaginary modes and those under 50 cm⁻¹ raised to that, which understates the entropy of what is loosely bound.", "°C": [200, 300, 400], "forward": {"rev-vdW-DF2_zero_point_change_to_the_top_eV": -0.1, "rev-vdW-DF2_prefactor_over_the_top_at_300_°C_per_s": "1.6e+12", "log10_rate_constant_per_s": {"rev-vdW-DF2": [0.0, 2.2, 3.7], "r²SCAN+rVV10": [-0.2, 2.0, 3.6], "optB88-vdW": [-1.1, 1.3, 2.9], "RPBE": [-0.1, 2.1, 3.6], "range": [1.1, 0.9, 0.8], "range_without_RPBE": [1.1, 0.9, 0.8]}}, "backward": {"rev-vdW-DF2_zero_point_change_to_the_top_eV": -0.12, "rev-vdW-DF2_prefactor_over_the_top_at_300_°C_per_s": "1.9e+13", "log10_rate_constant_per_s": {"rev-vdW-DF2": [-5.7, -2.3, 0.1], "r²SCAN+rVV10": [-7.7, -4.0, -1.4], "optB88-vdW": [-4.6, -1.4, 0.8], "RPBE": [-4.0, -0.9, 1.2], "range": [3.7, 3.1, 2.6], "range_without_RPBE": [3.1, 2.6, 2.2]}}}, "in_rev-vdW-DF2": {"apart": {"Si2H6*": "H to 1 Ir", "Cl*": "Cl to 1 Si", "HCl*": "no bond to the slab", "SiH3SiH2*": "Si to 2 Ir; Si to 1 Ir and 1 Si; H to 1 Si"}, "along_the_path": {"before": {"eV_against_the_top_on_the_structures_mesh": -1.21, "parting_Si1–H3_Å": 1.54, "forming_H3–Cl9_Å": 3.47, "bonded": "Cl to 1 Si"}, "top": {"eV_against_the_top_on_the_structures_mesh": 0.0, "parting_Si1–H3_Å": 1.95, "forming_H3–Cl9_Å": 1.59, "bonded": "Si to 1 Si; Cl to 1 Si"}, "after": {"eV_against_the_top_on_the_structures_mesh": -0.47, "parting_Si1–H3_Å": 2.84, "forming_H3–Cl9_Å": 1.32, "bonded": "Si to 1 Si; Cl to 1 Si"}}, "at_the_top": {"bonds_to_the_slab_Å": {"Si1–Si(s)": [2.5], "Cl9–Si(s)": [2.32]}, "own_bonds_Å": {"Si1–H2": 1.51, "Si1–H4": 1.5, "Si1–Si5": 2.35, "Si5–H6": 1.5, "Si5–H7": 1.53, "Si5–H8": 1.49, "H3–Cl9": 1.59}, "bader_charge_e": -0.35, "bader_charges_e": {"Si1": 1.25, "H2": -0.6, "H3": 0.15, "H4": -0.62, "Si5": 1.87, "H6": -0.63, "H7": -0.64, "H8": -0.63, "Cl9": -0.49}, "work_function_eV": {"clean": 4.95, "with_it": 4.7}, "largest_move_of_a_slab_atom_Å": 0.18, "wavenumbers_cm-1": "864i 43 59 65 81 103 186 210 225 260 328 410 459 487 592 609 708 797 838 865 902 910 1887 2044 2126 2139 2164", "structure_Å": "Si1 0.00 0.00 2.57; H2 -0.26 -0.83 3.80; H3 -0.49 -1.79 1.98; H4 -1.02 1.09 2.59; Si5 2.19 0.76 2.99; H6 2.31 1.25 4.40; H7 2.54 1.95 2.09; H8 3.20 -0.30 2.72; Cl9 -0.91 -3.29 2.31; Si(s) 0.04 -0.56 0.13; Si(s) -1.20 -3.82 0.07"}}, "notes": ["Si2H6* is taken as it lands from the gas, with no full bond from its Si to the slab. A form with one may be much lower, and may be the one in which it lands on another face."], "run_times": ["a search for a fragment's poses with the learned potential PET-MAD (104 atoms): 330 s on 16 vCPUs (Intel Xeon).", "a search for a step's saddles with the learned potential PET-MAD (105 atoms): 1,987 s on 16 vCPUs (AMD EPYC).", "rev-vdW-DF2 search for a saddle and its ends in our DFT code, with the learned potential PET-MAD choosing the steps, 2 runs (105 atoms): 611 to 2,865 s each on 16 vCPUs (AMD EPYC, Intel Xeon).", "rev-vdW-DF2 relaxation of a slab in our DFT code (96 atoms): 55 s on 16 vCPUs (AMD EPYC).", "rev-vdW-DF2 single point on a slab in our DFT code, with a search for lower electronic states, 3 runs (96 to 105 atoms): 29 to 543 s each on 16 vCPUs (AMD EPYC, Intel Xeon).", "r²SCAN+rVV10 single point on a slab in our DFT code, with a search for lower electronic states, 2 runs (96 to 105 atoms): 116 to 177 s each on 16 vCPUs (AMD EPYC).", "optB88-vdW single point on a slab in our DFT code, with a search for lower electronic states, 2 runs (96 to 105 atoms): 31 to 94 s each on 16 vCPUs (AMD EPYC, Intel Xeon).", "RPBE single point on a slab in our DFT code, with a search for lower electronic states, 2 runs (96 to 105 atoms): 21 to 25 s each on 16 vCPUs (AMD EPYC).", "searches for saddles and their ends with a learned potential, and not DFT (105 atoms): 9 s on one shared H100.", "rev-vdW-DF2 force constants of an adsorbate by finite differences in our DFT code, 2 runs (105 atoms): 750 to 1,817 s each on 16 vCPUs (Intel Xeon)."]}